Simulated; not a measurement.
{"film": "amorphous Na₂Si₂O₅", "guest": "In", "method": "Plane-wave PAW DFT in our DFT code, at Γ, in fixed periodic cells with one added atom of the guest. Many starts were proposed by a learned potential, and r²SCAN found every structure here, with a cutoff of 330 eV, coarse grids and a held total spin. Energies are single points at those structures, with a free spin and the program's search for lower electronic states, in r²SCAN, r²SCAN+rVV10 and PBEsol at 570 eV, and in HSE06 and DD-PBE0 at 510 eV. (The cutoffs are smooth, and the program's warnings quote their upper ends, 10% higher.) Another method may prefer another site, spin or path than r²SCAN's. DD-PBE0 is PBE0 with 1/ε∞ of exact exchange, here 0.44. A full shell with a wide gap was tested for a magnetic state only in r²SCAN. There is no spin–orbit coupling, and no thermal or zero-point term. A cell's highest filled and lowest empty Kohn–Sham levels are given where they lie at the guest, shifted for its images, which can put them outside the gap.", "cells": "The film is modelled by 6 periodic cells, with no surface, which were chosen from 8 for a low energy, a wide gap and few dangling bonds. First the learned potential PET-MAD-S 1.6 quenched them from the melt at a median rate of about 70 K/ps, with springs to keep hot anions from pairing. r²SCAN, in an earlier build of our DFT code, then aged each by keeping whichever of over 100 local disturbances lowered it, and r²SCAN+rVV10 relaxed it to zero stress. This record uses 2 of them.", "check_against_measurements": "We found no measured energy of solution or charge level to check these against. Ten ions' bonds in silica, two silicate glasses and As₂Se₃ were a mean of 3.7% from those in X-ray absorption, and mostly too long, which missed our mark of 3%. The measured ions have compensating charges nearby, which these lack, and six are in a glass of another composition.", "known_errors": "Cells scatter by a median 0.14 eV, and in 10 trials another seed's first search moved the stablest energy by a mean of 0.15 eV (each about 6% of a typical one), and at worst by 0.65 eV. In cells four times as large, 9 energies at charge +1 moved by a mean of 0.02 eV (about 1%), 16 at +2 by 0.10 eV (2%), and 10 at higher charges by 0.25 eV (5%), and at worst by 0.53 eV. About a tenth of charged sites have a potential that is centred away from the guest, and can be further off. VASP's r²SCAN, at the same structures, differed from 21 energies of solution by a mean of 0.04 eV (1.5%). A search twice as hard found a site over 0.1 eV lower for 16 of 81 charges, and ended that much higher for 3. Real films have rarer and deeper sites, and other defects, than a few small cells do, and their density may differ.", "film_alone": {"atoms_in_a_cell": {"Na": 24, "O": 60, "Si": 24}, "density_g_per_cm3": 2.49, "r²SCAN_permittivity_at_Γ_as_a_median_of_three_cells": {"static": 5.92, "optical": 2.27}, "gap_at_Γ_eV": {"r²SCAN": 4.28, "r²SCAN+rVV10": 4.16, "PBEsol": 3.69, "HSE06": 5.36, "DD-PBE0": 8.0}}, "definitions": "An energy of solution is that of moving one atom from its own crystal (tetragonal In, relaxed in each semilocal method on a dense mesh), or from the vacuum, to the lowest site found in a cell. Any electrons go to or from the middle of that method's gap. A real contact sets another Fermi level, and each eV higher adds the charge × 1 eV, so a negative energy needn't mean that the metal dissolves. A charge is the whole cell's, and needn't be the guest's oxidation state. Its images are corrected by Kumagai and Oba's scheme. Charges from 0 to +3 were tried. A learned potential relaxed over 100 starts in a cell, in its voids and its bonds, and at each charge r²SCAN relaxed the lowest few and some others. In cell 1 r²SCAN also started from low sites found there for Ru and Ta. In cell 2 r²SCAN also started from low sites found there for Zn, Mo and Ag. The guest replaces no atom, so a slow reaction with the film could end lower. A charge has values only if r²SCAN leaves no loose electron, hole or spin in the film in at least half of the cells, though the film's own bonds may take up or give a pair of electrons. A level under 0 or over the gap lies in a band. Two of the film's atoms count as bonded up to 0.33 Å over their covalent radii's sum, unless both are Si, Ge, B or P and they share two or more N, O or C neighbours. A bond is listed as broken or made only if their distance also changes by over 0.5 Å, and a metal's contacts with metals, Si or Ge aren't listed.", "stablest_charge_at_mid-gap": {"r²SCAN": "+1", "r²SCAN+rVV10": "+1", "PBEsol": "+1", "HSE06": "+1", "DD-PBE0": "+3"}, "its_mean_energy_of_solution_eV": {"from_its_crystal": {"r²SCAN": 0.09, "r²SCAN+rVV10": -0.1, "PBEsol": 0.27}, "from_the_free_atom": {"r²SCAN": -2.31, "r²SCAN+rVV10": -2.74, "PBEsol": -2.45}}, "references'_moments_μB": {"the_free_atom": 1.0}, "mean_charge_levels_over_the_valence_edge_eV": {"r²SCAN": {"+3/+1": 1.65, "+1/0": 3.97}, "r²SCAN+rVV10": {"+3/+1": 1.63, "+1/0": 3.95}, "PBEsol": {"+3/+1": 1.37, "+1/0": 3.75}, "HSE06": {"+3/+1": 2.54, "+1/0": 4.83}, "DD-PBE0": {"+3/+1": 4.26, "+1/0": 6.43}}, "methods_agree_on": {"the_stablest_charge": false, "the_sign_from_its_crystal": false, "the_sign_from_the_free_atom": true}, "by_charge": {"0": {"mean_from_its_crystal_eV": {"r²SCAN": 1.92, "r²SCAN+rVV10": 1.77, "PBEsol": 2.17}, "mean_from_the_free_atom_eV": {"r²SCAN": -0.48, "r²SCAN+rVV10": -0.88, "PBEsol": -0.55, "HSE06": -0.05, "DD-PBE0": -0.15}, "r²SCAN_lowest_sites": {"cell 1": {"from_its_crystal_eV": 1.96, "film's_bonds_changed": {"broken": {"Na–O": 5}, "made": {"Na–O": 4}}, "neighbours_Å": "O 2.27, O 2.33, Na 3.02, Na 3.02, Na 3.13", "guest's_Bader_charge_e": 0.11, "cell's_moment_μB": 1.0, "guest's_Hirshfeld_moment_μB": 0.47, "highest_filled_level": {"over_the_film's_valence_edge_eV": 3.8, "share_on_the_guest": 0.44}, "atoms_within_3.6_Å_of_the_guest_xyz": "O 0.11 -1.73 -1.46; O 1.85 0.77 -1.18; Na -1.05 -2.18 1.80; Na -0.71 2.90 0.44; Na -3.11 0.34 0.09; Si 1.28 1.49 -2.46; Si 0.68 -3.06 -0.88; Na 3.10 -1.03 -0.74; O 1.41 2.71 1.41; O 0.27 2.73 -2.01; O 0.53 -3.35 0.73; Na -1.90 -1.62 -2.46; O -2.91 -2.05 0.29; O 0.49 0.55 -3.50; O 0.21 1.32 3.32"}, "cell 2": {"from_its_crystal_eV": 1.88, "film's_bonds_changed": {"broken": {"Na–O": 2}, "made": {"Na–O": 1}}, "neighbours_Å": "O 2.59, O 2.62, Na 2.97, Na 2.97, Na 3.20", "guest's_Bader_charge_e": 0.13, "cell's_moment_μB": 1.0, "guest's_Hirshfeld_moment_μB": 0.53, "highest_filled_level": {"over_the_film's_valence_edge_eV": 3.5, "share_on_the_guest": 0.47}, "atoms_within_3.6_Å_of_the_guest_xyz": "O 1.90 -0.36 -1.73; O -1.20 1.34 -1.92; Na -1.76 -0.87 -2.23; Na 2.46 1.50 -0.73; O -1.15 0.61 2.76; Na -0.42 2.54 1.89; O 2.86 -0.77 1.72"}}}, "+1": {"mean_from_its_crystal_eV": {"r²SCAN": 0.09, "r²SCAN+rVV10": -0.1, "PBEsol": 0.27}, "mean_from_the_free_atom_eV": {"r²SCAN": -2.31, "r²SCAN+rVV10": -2.74, "PBEsol": -2.45, "DD-PBE0": -2.57}, "r²SCAN_lowest_sites": {"cell 1": {"from_its_crystal_eV": 0.16, "charge_correction_in_that_eV": 0.19, "film's_bonds_changed": {"broken": {"Na–O": 16, "Si–O": 1}, "made": {"Na–O": 12, "Si–O": 1}}, "neighbours_Å": "O 2.28, O 2.30, O 2.36, O 2.65, Na 3.46", "guest's_Bader_charge_e": 0.79, "cell's_moment_μB": 0, "highest_filled_level": {"over_the_film's_valence_edge_eV": 0.92, "share_on_the_guest": 0.49}, "atoms_within_3.6_Å_of_the_guest_xyz": "O -0.33 -0.81 -2.11; O 0.33 -2.24 0.40; O 2.34 -0.11 -0.27; O 0.52 2.59 -0.05; Na -0.59 -1.77 2.54; Na -1.19 -2.76 -1.25; Na -0.32 2.52 2.07; Si 0.98 -1.00 -2.97; O -0.55 2.15 -2.51; Na 2.72 1.67 1.23; Si -0.26 3.20 -1.26; Na -2.87 0.09 1.93; Si 3.14 0.23 -1.59; O 2.10 0.21 -2.88"}, "cell 2": {"from_its_crystal_eV": 0.01, "charge_correction_in_that_eV": 0.21, "film's_bonds_changed": {"broken": {"Na–O": 7}, "made": {"Na–O": 7}}, "neighbours_Å": "O 2.14, O 2.18, O 2.45, Na 3.02, Na 3.11", "guest's_Bader_charge_e": 0.77, "cell's_moment_μB": 0, "highest_filled_level": {"over_the_film's_valence_edge_eV": 0.87, "share_on_the_guest": 0.48}, "atoms_within_3.6_Å_of_the_guest_xyz": "O 0.51 -1.51 -1.43; O 0.78 1.78 -0.99; O 2.22 -0.02 1.03; Na -1.81 1.15 2.14; Na -2.72 -1.41 0.58; O -2.71 -0.36 -1.51; Si 2.08 -0.96 2.29; Si 2.34 1.94 -1.34; Na 1.77 2.46 1.47; O 1.53 -2.43 1.87; Si 0.36 -1.91 -2.96; O 2.98 0.48 -1.86"}}}, "+2": {"mean_from_its_crystal_eV": {"r²SCAN": 1.1, "r²SCAN+rVV10": 0.86, "PBEsol": 1.34}, "mean_from_the_free_atom_eV": {"r²SCAN": -1.3, "r²SCAN+rVV10": -1.78, "PBEsol": -1.38, "HSE06": -1.49, "DD-PBE0": -2.29}, "r²SCAN_lowest_sites": {"cell 1": {"from_its_crystal_eV": 1.13, "charge_correction_in_that_eV": 1.0, "film's_bonds_changed": {"broken": {"Na–O": 16, "Si–O": 1}, "made": {"Na–O": 11, "Si–O": 1}}, "neighbours_Å": "O 2.13, O 2.16, O 2.20, O 2.24", "guest's_Bader_charge_e": 1.39, "cell's_moment_μB": 1.0, "guest's_Hirshfeld_moment_μB": 0.53, "highest_filled_level": {"over_the_film's_valence_edge_eV": 0.13, "share_on_the_guest": 0.48}, "lowest_empty_level": {"over_the_film's_valence_edge_eV": 1.54, "share_on_the_guest": 0.45}, "atoms_within_3.6_Å_of_the_guest_xyz": "O -0.51 -0.70 -1.95; O 2.15 -0.10 -0.17; O 0.05 -2.14 0.54; O 0.09 2.23 -0.04; Si 0.77 -0.97 -2.87; Na -1.41 -2.74 -1.19; Si 2.95 0.27 -1.51; O 1.89 0.23 -2.78; Si -0.56 3.12 -1.20; Na -0.88 -1.86 2.71; Na -0.57 2.58 2.17; Na 2.65 1.72 1.40; O -0.83 2.21 -2.54"}, "cell 2": {"from_its_crystal_eV": 1.07, "charge_correction_in_that_eV": 0.99, "film's_bonds_changed": {"broken": {"Na–O": 8}, "made": {"Na–O": 8}}, "neighbours_Å": "O 2.05, O 2.08, O 2.20, Na 3.31", "guest's_Bader_charge_e": 1.35, "cell's_moment_μB": 1.0, "guest's_Hirshfeld_moment_μB": 0.53, "highest_filled_level": {"over_the_film's_valence_edge_eV": -0.15, "share_on_the_guest": 0.45}, "lowest_empty_level": {"over_the_film's_valence_edge_eV": 1.27, "share_on_the_guest": 0.45}}}}, "+3": {"mean_from_its_crystal_eV": {"r²SCAN+rVV10": 0.8, "PBEsol": 1.23}, "mean_from_the_free_atom_eV": {"r²SCAN+rVV10": -1.85, "PBEsol": -1.5, "HSE06": -1.92}, "r²SCAN_lowest_sites": {"cell 1": {"charge_correction_in_that_eV": 2.16, "film's_bonds_changed": {"broken": {"Na–O": 10, "Si–O": 1}, "made": {"Na–O": 9, "Si–O": 1}}, "neighbours_Å": "O 2.07, O 2.12, O 2.13, O 2.21, O 2.25", "guest's_Bader_charge_e": 1.98, "cell's_moment_μB": 0, "atoms_within_3.6_Å_of_the_guest_xyz": "O -0.20 1.97 -0.59; O 2.06 0.22 -0.48; O 0.04 -2.13 -0.03; O -2.04 -0.14 -0.84; O -1.46 0.33 1.68; Si -2.68 0.29 0.58; Si 2.63 1.70 -0.85; Si 0.19 2.51 -2.07; Na 1.59 -2.55 -1.61; Na -2.03 -2.45 -1.29; Si 0.11 -3.25 1.12; Na 0.75 0.32 3.37; O 2.54 -0.57 2.30"}, "cell 2": {"from_its_crystal_eV": 0.78, "charge_correction_in_that_eV": 1.94, "film's_bonds_changed": {"broken": {"Na–O": 31, "Si–O": 1}, "made": {"Na–O": 34, "Si–O": 1}}, "neighbours_Å": "O 2.06, O 2.08, O 2.09, O 2.16, O 2.23", "guest's_Bader_charge_e": 1.99, "cell's_moment_μB": 0, "atoms_within_3.6_Å_of_the_guest_xyz": "O 0.50 1.85 0.77; O 1.38 -0.89 1.28; O -2.08 0.21 0.01; O 0.53 0.12 -2.09; O -0.35 -1.98 -0.95; Si 0.12 -1.43 -2.39; Si 1.66 2.74 0.09; Na -2.32 -2.24 0.34; Na 1.95 -2.72 -0.47; Si 1.38 -1.59 2.72; Na -0.73 1.99 -2.75; Si -3.32 0.58 -0.92; O 1.31 2.88 -1.53; Na -2.48 0.52 2.46"}}}}, "run_times": ["the guest's starting places, by geometry alone, 2 runs: 10 to 11 s each on 4 vCPUs (AMD EPYC 9755).", "relaxations with a learned potential, and not DFT, 16 runs (109 atoms): 4 to 39 s each on one shared H100.", "relaxations at each charge, in r²SCAN at the searches' cutoff, in our DFT code, 2 runs (109 atoms): 81 to 84 s each on one H100.", "relaxations at each charge, in r²SCAN at the searches' cutoff, in our DFT code, 10 runs (109 atoms): 171 to 564 s each on 4 vCPUs (AMD EPYC 9755).", "relaxations of the film with the guest taken out, in r²SCAN at the searches' cutoff, in our DFT code, 4 runs (108 atoms): 230 to 399 s each on 4 vCPUs (AMD EPYC 9755).", "single points in r²SCAN, with the search for lower states, in our DFT code, 4 runs (108 atoms): 103 to 182 s each on 8 vCPUs (AMD EPYC 9755).", "single points in r²SCAN, then r²SCAN+rVV10, then PBEsol, with the search for lower states, in our DFT code, 10 runs (108 to 109 atoms): 43 to 280 s each on 8 vCPUs (AMD EPYC, AMD EPYC 9755).", "single points in HSE06, then DD-PBE0, with the search for lower states, in our DFT code, 2 runs (108 atoms): 13 to 14 s each on one H200.", "single points in HSE06, then DD-PBE0, with the search for lower states, in our DFT code, 8 runs (109 atoms): 15 to 38 s each on one H100.", "the free atom in r²SCAN, in our DFT code (1 atoms): 252 s on 8 vCPUs (AMD EPYC).", "the free atom in r²SCAN+rVV10, in our DFT code (1 atoms): 210 s on 8 vCPUs (AMD EPYC).", "the free atom in PBEsol, in our DFT code (1 atoms): 164 s on 8 vCPUs (AMD EPYC).", "the free atom in HSE06, in our DFT code (1 atoms): 143 s on 8 vCPUs (AMD EPYC).", "the free atom in DD-PBE0, in our DFT code (1 atoms): 718 s on 8 vCPUs (Intel Xeon).", "the guest's own crystal, relaxed in r²SCAN, in our DFT code (1 atoms): 46 s on 8 vCPUs (AMD EPYC).", "the guest's own crystal, relaxed in r²SCAN+rVV10, in our DFT code (1 atoms): 32 s on 8 vCPUs (AMD EPYC).", "the guest's own crystal, relaxed in PBEsol, in our DFT code (1 atoms): 26 s on 8 vCPUs (AMD EPYC)."]}